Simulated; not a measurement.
{"material": "amorphous As₂₉Se₄₄Te₂₇", "family": "selector and phase-change alloys", "design": {"base": "Se", "second": "As", "second_percent": 29, "third": "Te", "third_percent": 27, "fourth": null, "fourth_percent": 0}, "nominal_atomic_percent": {"As": 29.0, "Se": 44.0, "Te": 27.0}, "method": "One cell of this glass, which learned potentials quenched from the melt and DFT then relaxed. One cell's values scatter about the glass's. The melts were cooled under a load, which was chosen to bring six trial glasses near their measured densities. So fast a quench leaves more disorder than a real glass has, and the composition may really crystallise or unmix. VASP then calculated the cells in r²SCAN+rVV10 at one k-point, without spin. A cell counts as relaxed if no force is over 0.15 eV/Å. A learned potential proposes how the ions follow a strain or a field, and directions in which it slides are pinned. That can leave one cell's modulus a fifth too high. The moduli are Voigt's averages, an upper bound. Neighbours are counted within 0.4 Å of the sum of their covalent radii but not across four-membered rings, and their means are over the atoms. The mean bond length averages each kind of bond's median. The formation energy is from the elements' crystals and molecules, whose runs had their own cutoff and k-meshes, with no correction. The electrons' responses are plain r²SCAN's. The spectrum is of independent electrons on a finer mesh, with the empty bands raised by HSE06's shift. Tauc's line is fitted where α is 100,000 to 400,000 per cm. The index is at 1550 nm, from that spectrum alone. The index leaves out the defects' absorption, below the Tauc gap or under 0.25 eV in r²SCAN. A nearly gapless cell's index can be a fifth from the others'.", "check_against_measurements": {"summary": "Against measurements on chalcogenide films and glasses, this method's mean error, and its root-mean-square error in a change, were: density 3% low and 4% (32 cases, and 1 with no value); Young's modulus 14% low and 20% (32 cases); index 7% high and 11% (18 cases); dielectric constant κ 4% high and 24% (8 cases, and 2 with no value); Tauc gap 22% low and 29% (27 cases). Over amorphous materials of all sorts, they were 1% high and 2% for 50 bond lengths, and 1% high and 13% for 53 coordination numbers. Between like materials the Tauc gap did no better than predicting no change. There were too few cases to judge dielectric constant κ. No formation energy or thermal conductivity was compared.", "properties": {"density": {"bar": "met", "least_change_taken_as_resolved": "10%"}, "Young's modulus": {"bar": "missed, with an error in a change of 20%, against a bar of 13% and 44% for predicting no change", "least_change_taken_as_resolved": "22%"}, "refractive index": {"bar": "missed, with an error in a change of 11%, against a bar of 3.5% and 22% for predicting no change", "least_change_taken_as_resolved": "13%"}, "mean bond length": {"bar": "missed, with an error in a change of 2.7% among films, against a bar of 2% and 22% for predicting no change", "least_change_taken_as_resolved": "4%"}, "mean coordination number": {"bar": "missed, with an error in a change of 13% (15% among films), against a bar of 10% and 69% for predicting no change", "least_change_taken_as_resolved": "17%"}}, "failed": {"Tauc gap, between like materials": "an error in a change of 29%, against a bar of 9% and 24% for predicting no change"}}, "atoms_in_the_cell": {"As": 28, "Se": 43, "Te": 26}, "density_g_per_cm3": 4.816, "youngs_modulus_gpa": 15.622, "mean_coordination": 2.309, "mean_bond_length_angstrom": 2.52, "formation_energy_ev_per_atom": 0.021, "static_dielectric_constant": 15.884, "refractive_index": 3.329, "tauc_gap_ev": 1.053, "bulk_modulus_gpa": 13.018, "shear_modulus_gpa": 6.008, "electronic_dielectric_constant": 10.833, "hse06_gap_between_levels_at_gamma_ev": 0.946, "failures": [], "structure_from_the_learned_potential": {"cubic_cell_side_angstrom": 14.456, "positions_angstrom": {"As": [[4.188, 7.305, 6.898], [13.113, 7.861, 1.753], [2.309, 2.959, 8.88], [4.616, 10.413, 14.428], [6.774, 7.571, 10.036], [10.37, 1.221, 1.953], [11.87, 6.184, 10.237], [9.58, 6.914, 2.173], [13.71, 4.398, 4.134], [6.125, 5.834, 1.515], [1.945, 11.449, 1.92], [11.119, 2.622, 12.968], [4.218, 6.287, 12.242], [11.533, 12.786, 12.011], [8.42, 12.414, 10.58], [4.804, 8.99, 2.023], [10.719, 9.507, 10.792], [1.505, 4.363, 0.537], [13.697, 3.252, 0.376], [1.121, 11.824, 5.594], [11.987, 10.302, 7.503], [0.528, 6.73, 12.153], [0.503, 2.747, 11.654], [6.958, 2.675, 1.756], [9.61, 1.469, 10.303], [13.254, 13.407, 7.799], [2.637, 5.131, 4.799], [13.012, 6.736, 6.871]], "Se": [[2.733, 9.488, 3.11], [8.466, 11.437, 7.259], [9.819, 2.497, 8.122], [5.213, 1.037, 1.832], [7.058, 9.554, 6.986], [4.308, 6.795, 4.475], [4.003, 12.388, 1.12], [11.074, 7.74, 0.504], [12.026, 12.271, 6.056], [8.395, 10.056, 11.123], [2.519, 5.546, 7.181], [5.96, 7.958, 12.277], [11.395, 13.875, 0.639], [8.474, 1.335, 0.443], [11.716, 10.474, 12.74], [10.192, 7.271, 11.579], [13.804, 11.26, 8.858], [1.972, 13.097, 3.714], [2.469, 3.357, 13.032], [9.58, 14.207, 3.709], [6.96, 10.917, 14.27], [1.68, 2.585, 2.229], [0.81, 6.287, 3.795], [13.668, 7.814, 10.39], [12.527, 4.511, 2.047], [0.925, 13.888, 6.766], [11.958, 1.552, 10.982], [4.141, 6.986, 0.745], [13.128, 8.957, 5.897], [0.645, 4.458, 9.956], [7.818, 7.359, 0.61], [9.268, 13.348, 12.68], [2.529, 7.907, 11.538], [6.101, 4.078, 14.348], [13.121, 10.194, 2.499], [1.104, 2.739, 6.774], [10.659, 12.568, 9.719], [1.521, 1.107, 10.234], [3.119, 11.102, 6.801], [10.971, 6.959, 8.128], [4.709, 1.059, 8.269], [11.908, 5.84, 4.892], [12.515, 4.586, 13.183]], "Te": [[7.805, 4.068, 8.737], [12.168, 1.455, 5.365], [6.218, 3.738, 6.427], [13.078, 2.85, 7.549], [6.829, 11.253, 4.024], [7.694, 5.442, 4.812], [5.486, 9.622, 8.991], [5.446, 13.373, 5.176], [2.257, 11.89, 10.39], [5.026, 5.574, 9.731], [0.939, 0.006, 13.839], [10.641, 10.901, 2.325], [8.968, 3.615, 11.786], [13.817, 13.957, 1.549], [9.868, 3.48, 4.838], [7.675, 12.528, 1.71], [4.677, 0.21, 12.518], [0.886, 11.806, 12.755], [7.92, 1.442, 4.849], [5.855, 1.71, 10.411], [9.467, 8.989, 3.912], [2.081, 8.776, 7.166], [3.953, 2.693, 3.363], [4.858, 12.222, 11.38], [0.427, 8.362, 14.289], [6.683, 13.308, 7.73]]}}, "structure_relaxed_by_dft": {"cubic_cell_side_angstrom": 14.483, "positions_angstrom": {"As": [[4.2, 7.448, 6.686], [13.184, 7.819, 1.833], [2.544, 2.787, 8.881], [4.609, 10.453, 14.452], [6.643, 7.797, 10.015], [10.401, 0.945, 2.26], [11.846, 6.272, 10.406], [9.744, 6.616, 1.817], [13.979, 4.48, 4.161], [6.31, 5.924, 1.377], [1.932, 11.597, 1.805], [11.179, 2.23, 13.017], [4.233, 6.3, 12.293], [11.352, 12.86, 12.327], [8.507, 12.515, 10.519], [4.771, 9.125, 2.088], [10.683, 9.589, 11.018], [1.583, 4.296, 0.439], [13.784, 3.19, 0.405], [0.989, 11.967, 5.377], [11.999, 10.431, 7.741], [0.377, 6.706, 12.302], [0.326, 2.742, 11.549], [6.924, 2.767, 1.909], [9.746, 1.626, 9.931], [13.303, 13.525, 7.913], [2.804, 5.012, 4.793], [13.069, 6.931, 6.979]], "Se": [[2.61, 9.559, 3.004], [8.461, 11.304, 7.059], [10.217, 3.344, 8.311], [5.425, 0.888, 1.958], [6.852, 9.452, 6.892], [4.542, 6.616, 4.402], [3.99, 12.52, 0.99], [11.301, 7.725, 0.365], [11.813, 12.418, 6.335], [8.341, 10.155, 11.069], [2.555, 5.667, 7.118], [5.851, 8.096, 12.287], [11.145, 13.433, 0.912], [8.707, 1.663, 0.661], [11.33, 10.578, 13.138], [10.027, 7.333, 11.625], [14.017, 11.371, 8.781], [1.981, 13.268, 3.584], [2.351, 3.522, 12.756], [9.226, 14.081, 3.897], [7.028, 10.62, 0.014], [1.791, 2.311, 1.921], [1.123, 6.191, 3.562], [13.541, 7.987, 10.694], [12.672, 4.465, 2.114], [0.685, 14.096, 6.479], [11.959, 1.375, 10.886], [4.316, 7.094, 0.695], [12.854, 9.107, 5.947], [0.247, 4.512, 9.932], [8.095, 6.913, 0.076], [9.022, 13.555, 12.668], [2.43, 7.756, 11.56], [5.847, 3.963, 0.065], [13.006, 10.096, 2.698], [1.276, 2.803, 6.779], [10.82, 12.508, 9.93], [1.405, 1.085, 10.161], [2.926, 11.247, 6.627], [11.037, 7.069, 8.262], [4.335, 1.239, 8.159], [12.222, 6.01, 4.873], [12.323, 4.344, 13.328]], "Te": [[7.965, 4.502, 9.108], [12.395, 1.616, 5.459], [6.707, 4.344, 6.587], [13.392, 3.23, 7.846], [6.432, 11.359, 3.93], [8.784, 5.548, 5.32], [5.374, 9.818, 8.902], [5.53, 13.573, 5.244], [2.465, 11.849, 10.571], [5.05, 5.675, 9.753], [0.406, 14.218, 13.551], [10.502, 10.702, 2.536], [8.948, 3.175, 11.953], [13.666, 13.749, 1.44], [10.266, 3.135, 4.413], [7.654, 12.498, 1.655], [4.689, 0.386, 12.433], [0.932, 11.5, 12.804], [7.944, 1.568, 5.063], [5.763, 1.696, 10.248], [9.141, 8.512, 3.636], [2.029, 8.825, 6.815], [3.871, 2.371, 3.373], [5.0, 12.279, 11.633], [0.586, 8.263, 14.457], [6.97, 13.161, 7.745]]}}, "run_times": ["melt and quench on a learned NEP in LAMMPS, and an anneal on PET-MAD-S 1.6, 6 runs (97 to 103 atoms): 964 to 1,048 s each on 4 vCPUs (AMD EPYC).", "r²SCAN+rVV10 relaxation in VASP, 6 runs (97 to 103 atoms): 1,009 to 3,220 s each on 16 vCPUs (AMD EPYC).", "r²SCAN response to a field in VASP, 2 runs (97 to 103 atoms): 2,682 to 3,964 s each on 16 vCPUs (AMD EPYC).", "r²SCAN+rVV10 force constants in VASP, 2 runs (97 to 103 atoms): 658 to 696 s each on 16 vCPUs (AMD EPYC).", "r²SCAN+rVV10 elastic constants in VASP, 6 runs (97 to 103 atoms): 920 to 1,542 s each on 16 vCPUs (AMD EPYC, Intel Xeon).", "HSE06 levels in VASP, 4 runs (97 to 103 atoms): 161 to 224 s each on 16 vCPUs (AMD EPYC, Intel Xeon).", "r²SCAN optical spectrum in VASP, 4 runs (97 to 103 atoms): 492 to 1,169 s each on 16 vCPUs (AMD EPYC).", "r²SCAN response to a field in VASP, with no result, 2 runs: 104 to 169 s each on 16 vCPUs (AMD EPYC)."]}